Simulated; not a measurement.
{"formula": "KLiZrSe3", "space_group": "P2_1/m", "property": "refractive index and optical absorption", "method": {"name": "r²SCAN+rVV10 by independent particles, moved to HSE06's gap, without excitons, local fields, phonons or spin–orbit coupling", "program": "dft", "known_error": "In our tests on 54 crystals with direct gaps over 1.2 eV, it missed the refractive index measured below the gap by 3% on average, while Abbe numbers were about a quarter too high, and absorption near the edge was often only half the measured."}, "notes": ["The onsets share the error of HSE06's gap. In our tests on 150 semiconductors to which it gave 1 to 4 eV, HSE06 missed the measured gap by 0.3 eV on average, and was up to about 1 eV too narrow in ionic ones.", "The remaining notes are on the crystal's structure and ground state.", "The gap in r²SCAN+rVV10 is typically 20 to 30% too narrow, by our tests."], "caution": "Some of these results are doubtful; see the notes after them.", "values": {"refractive_index_at_long_wavelengths": 2.52, "electronic_permittivity": 6.36, "refractive_index_at_589_nm": 3.06, "refractive_index_at_589_nm_by_polarisation": {"at 25° from a": 2.63, "at 43° from c": 2.92, "along b": 3.63}, "birefringence_at_long_wavelengths": 0.312, "birefringence_at_589_nm": 0.999, "abbe_number": null, "onset_of_direct_absorption_at_1_per_μm_eV": 1.99, "onset_above_band_gap_eV": 0.25, "onset_of_direct_absorption_at_10_per_μm_eV": 2.25, "direct_absorption_at_589_nm_per_μm": 4.2, "efficiency_of_an_ideal_solar_cell_0.5_μm_thick_by_direct_absorption_percent": 21.5}, "structure": {"cell": {"a": 8.711, "b": 3.969, "c": 9.328, "beta": 107.99}, "sites": [["K", "2e", 0.2138, 0.25, 0.256], ["Li", "2e", 0.0776, 0.25, 0.5995], ["Zr", "2e", 0.6791, 0.25, 0.1581], ["Se", "2e", 0.1236, 0.25, 0.8751], ["Se", "2e", 0.5392, 0.25, 0.8467], ["Se", "2e", 0.7763, 0.25, 0.4512]], "relaxed_in": "r²SCAN+rVV10", "starting_structure": "a calculated one from the Alexandria database"}, "ground_state": {"method": "r²SCAN+rVV10", "program": "dft", "energy_above_hull_meV_per_atom": 11, "magnetic_order": "none"}, "notes_on_the_results": {"notes": ["Every transition is moved up by 0.43 eV, which makes the least direct gap 1.76 eV, as in HSE06. The band gap in HSE06 is 1.74 eV, and without phonons nothing is absorbed between the two.", "The transition across r²SCAN+rVV10's least direct gap, at Γ, is forbidden or nearly so: its Kane energy 2|p|²/m is under 0.01 eV. The first transition at that point whose mean Kane energy is 1 eV or more lies 0.26 eV higher.", "Some polarisation reaches 1 per μm at 1.88 eV, and at 2.11 eV all of them do, a spread of 0.23 eV. The first polarisation lies along b and the last at 30° from c, 90° apart.", "Up to 9 eV, the mean ε₂, smoothed by 0.1 eV, has peaks of 2.2 at 2.3 eV, 8.3 at 3.3 eV, 7.4 at 5.3 eV and 5.4 at 8.0 eV.", "Light of 589 nm lies above the direct gap, so the index there is the real part of a complex one, which we haven't tested and which can change fast with the wavelength. The mean index rises by 0.0765 from 656 to 486 nm, for an Abbe number of 26.9, which doesn't count, since the crystal absorbs at or near those wavelengths.", "The mean indices, the absorption, its onsets and the efficiency are from n and k averaged over the three principal polarisations, whose permittivities are the eigenvalues of the complex tensor. The electronic permittivity is the mean of those eigenvalues in the static limit, and so needn't be the mean index squared. At 589 nm the three polarisations have indices of 2.63, 2.92 and 3.63, and coefficients 4πk/λ of 1.4, 1.0 and 10 per μm. The onsets that are given for single polarisations are for linear ones, which needn't be these. Where the polarisations differ much, a real film or powder can be far from their mean, depending on its grains' size and orientation.", "Sunlight (AM1.5G) offers 21.3 mA/cm² above the band gap of 1.74 eV, of which a film 500 nm thick on a mirror, with no reflection at its front, absorbs 16.2. With only the radiative loss of a perfect absorber with that gap, a film's efficiency would be 21.5%.", "Spin–orbit coupling, which is left out, narrows the least direct gap by 0.14 eV, and may move the onsets by as much."]}, "run_times": {"this_property": ["HSE06 single point with band energies (12 atoms, 48 k-points, bands at 3 k-points): 49 s on 16 vCPUs (Intel Xeon).", "r²SCAN+rVV10 single point with independent-particle optics (12 atoms, 60 k-points, 30-point k-mesh for the optics, 138 bands, k·p interpolation between the k-points): 95 s on 4 vCPUs (Intel Xeon).", "r²SCAN+rVV10 single point with independent-particle optics (12 atoms, 60 k-points, 1 k-point for the optics, 29 empty bands): 42 s on 4 vCPUs (Intel Xeon).", "Together these used 22 vCPU-minutes."]}}